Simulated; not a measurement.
{"series": "Permittivity and gap: Ruddlesden–Popper Ba₃Ti₂O₇, as a (001) film under biaxial strain", "what_changes": "the strain", "about": "These values are gathered from the members' own records, and the series may have further members that aren't given here. A pair of members is compared in the methods that have both. The methods disagree on it if two put it in opposite orders, each by more than any stated margin, and it's otherwise too close to tell if one is within that margin. Signs are counted likewise. A percentage is null where the mean size is within the margin. Agreement between methods doesn't show that they're right.", "quantities": [{"quantity": "1000 over the static permittivity normal to the film", "methods_and_checks": ["DFT in VASP at 0 K, in small ordered cells, from structures that the learned potential PET-MAD proposed. Each functional has its own relaxations. A ferroelectric cell's permittivity is that of one frozen domain. So a dopant or strain that makes it more polar can lower it here, and yet raise it at room temperature, by bringing the Curie point nearer. No such permittivity has a check against measurements. Of the checks against measurements that bear on such cells, r²SCAN+rVV10 passed 2 and missed 3, as the members' records say."], "members": [{"member": "−2%", "r²SCAN+rVV10": 28.6, "PBEsol": 27.9, "LDA": 30.0}, {"member": "0%", "note": "By formal charges, its ions' shifts give a polarisation in µC/cm² of 13.1 in r²SCAN+rVV10, 12.4 in PBEsol and 6.1 in the LDA. Its own record lists a doubt.", "r²SCAN+rVV10": 36.2, "PBEsol": 34.9, "LDA": 36.5}, {"member": "+2%", "note": "By formal charges, its ions' shifts give a polarisation in µC/cm² of 21.1 in r²SCAN+rVV10, 21.2 in PBEsol and 17.8 in the LDA. Its own record lists a doubt.", "r²SCAN+rVV10": 43.0, "PBEsol": 41.2, "LDA": 43.1}], "agreement": {"margin": 0.5, "all methods": {"on_each_member's_sign": {"agree": 3, "disagree": 0}, "on_each_pair's_order": {"agree": 3, "disagree": 0}}, "PBEsol against r²SCAN+rVV10": {"on_each_member's_sign": {"agree": 3, "disagree": 0}, "on_each_pair's_order": {"agree": 3, "disagree": 0}, "mean_difference": -1.27, "mean_absolute_difference_as_percent_of_the_mean_size": 3.5, "mean_absolute_difference_in_changes_between_members_as_percent_of_their_mean_size": 7.6}, "LDA against r²SCAN+rVV10": {"on_each_member's_sign": {"agree": 3, "disagree": 0}, "on_each_pair's_order": {"agree": 3, "disagree": 0}, "mean_difference": 0.6, "mean_absolute_difference_as_percent_of_the_mean_size": 1.7, "mean_absolute_difference_in_changes_between_members_as_percent_of_their_mean_size": 9.0}}}, {"quantity": "1000 over the mean static permittivity", "methods_and_checks": ["DFT in VASP at 0 K, in small ordered cells, from structures that the learned potential PET-MAD proposed. Each functional has its own relaxations. A ferroelectric cell's permittivity is that of one frozen domain. So a dopant or strain that makes it more polar can lower it here, and yet raise it at room temperature, by bringing the Curie point nearer. No such permittivity has a check against measurements. Of the checks against measurements that bear on such cells, r²SCAN+rVV10 passed 2 and missed 3, as the members' records say."], "members": [{"member": "−2%", "r²SCAN+rVV10": 4.9, "PBEsol": 7.0, "LDA": 14.3}, {"member": "0%", "note": "By formal charges, its ions' shifts give a polarisation in µC/cm² of 13.1 in r²SCAN+rVV10, 12.4 in PBEsol and 6.1 in the LDA. Its own record lists a doubt.", "r²SCAN+rVV10": 20.8, "PBEsol": 17.4, "LDA": 5.6}, {"member": "+2%", "note": "By formal charges, its ions' shifts give a polarisation in µC/cm² of 21.1 in r²SCAN+rVV10, 21.2 in PBEsol and 17.8 in the LDA. Its own record lists a doubt.", "r²SCAN+rVV10": 35.3, "PBEsol": 31.8, "LDA": 27.1}], "agreement": {"margin": 0.4, "all methods": {"on_each_member's_sign": {"agree": 3, "disagree": 0}, "on_each_pair's_order": {"agree": 2, "disagree": 1}}, "PBEsol against r²SCAN+rVV10": {"on_each_member's_sign": {"agree": 3, "disagree": 0}, "on_each_pair's_order": {"agree": 3, "disagree": 0}, "mean_difference": -1.6, "mean_absolute_difference_as_percent_of_the_mean_size": 14.8, "mean_absolute_difference_in_changes_between_members_as_percent_of_their_mean_size": 18.4}, "LDA against r²SCAN+rVV10": {"on_each_member's_sign": {"agree": 3, "disagree": 0}, "on_each_pair's_order": {"agree": 2, "disagree": 1}, "mean_difference": -4.67, "mean_absolute_difference_as_percent_of_the_mean_size": 53.8, "mean_absolute_difference_in_changes_between_members_as_percent_of_their_mean_size": 80.9}}}, {"quantity": "the permittivity between fields of ±1 MV/cm normal to the film", "methods_and_checks": ["DFT in VASP at 0 K, in small ordered cells, from structures that the learned potential PET-MAD proposed. Each functional has its own relaxations. Of the checks against measurements that bear on such cells, r²SCAN+rVV10 passed none and missed 1, as the members' records say."], "members": [{"member": "−2%", "r²SCAN+rVV10": 34.9, "PBEsol": 35.9, "LDA": 33.4}, {"member": "0%", "note": "Its own record lists a doubt.", "r²SCAN+rVV10": 27.6, "PBEsol": 28.7, "LDA": 27.4}, {"member": "+2%", "note": "Its own record lists a doubt.", "r²SCAN+rVV10": 23.2, "PBEsol": 24.3, "LDA": 23.2}], "agreement": {"margin": 1.0, "all methods": {"on_each_member's_sign": {"agree": 3, "disagree": 0}, "on_each_pair's_order": {"agree": 3, "disagree": 0}}, "PBEsol against r²SCAN+rVV10": {"on_each_member's_sign": {"agree": 3, "disagree": 0}, "on_each_pair's_order": {"agree": 3, "disagree": 0}, "mean_difference": 1.07, "mean_absolute_difference_as_percent_of_the_mean_size": 3.7, "mean_absolute_difference_in_changes_between_members_as_percent_of_their_mean_size": 0.9}, "LDA against r²SCAN+rVV10": {"on_each_member's_sign": {"agree": 3, "disagree": 0}, "on_each_pair's_order": {"agree": 3, "disagree": 0}, "mean_difference": -0.567, "mean_absolute_difference_as_percent_of_the_mean_size": 2.0, "mean_absolute_difference_in_changes_between_members_as_percent_of_their_mean_size": 12.8}}}, {"quantity": "the gap, in eV", "methods_and_checks": ["DFT in VASP at 0 K, in small ordered cells, from structures that the learned potential PET-MAD proposed. Each functional has its own relaxations, but for the hybrids and any G₀W₀, which are on the r²SCAN+rVV10 structures. Of the checks against measurements that bear on such cells, HSE06 passed 1 and missed none, as the members' records say."], "members": [{"member": "−2%", "r²SCAN+rVV10": 2.38, "PBEsol": 1.98, "LDA": 1.95, "HSE06": 3.49, "dielectric-dependent hybrid": 3.55}, {"member": "0%", "note": "Its own record lists a doubt.", "r²SCAN+rVV10": 2.65, "PBEsol": 2.21, "LDA": 1.99, "HSE06": 3.77, "dielectric-dependent hybrid": 3.9}, {"member": "+2%", "note": "Its own record lists a doubt.", "r²SCAN+rVV10": 2.91, "PBEsol": 2.48, "LDA": 2.31, "HSE06": 4.06, "dielectric-dependent hybrid": 4.27}], "agreement": {"margin": 0.02, "all methods": {"on_each_member's_sign": {"agree": 3, "disagree": 0}, "on_each_pair's_order": {"agree": 3, "disagree": 0}}, "PBEsol against r²SCAN+rVV10": {"on_each_member's_sign": {"agree": 3, "disagree": 0}, "on_each_pair's_order": {"agree": 3, "disagree": 0}, "mean_difference": -0.423, "mean_absolute_difference_as_percent_of_the_mean_size": 16.0, "mean_absolute_difference_in_changes_between_members_as_percent_of_their_mean_size": 7.5}, "LDA against r²SCAN+rVV10": {"on_each_member's_sign": {"agree": 3, "disagree": 0}, "on_each_pair's_order": {"agree": 3, "disagree": 0}, "mean_difference": -0.563, "mean_absolute_difference_as_percent_of_the_mean_size": 21.3, "mean_absolute_difference_in_changes_between_members_as_percent_of_their_mean_size": 43.4}, "HSE06 against r²SCAN+rVV10": {"on_each_member's_sign": {"agree": 3, "disagree": 0}, "on_each_pair's_order": {"agree": 3, "disagree": 0}, "mean_difference": 1.13, "mean_absolute_difference_as_percent_of_the_mean_size": 42.6, "mean_absolute_difference_in_changes_between_members_as_percent_of_their_mean_size": 7.5}, "dielectric-dependent hybrid against r²SCAN+rVV10": {"on_each_member's_sign": {"agree": 3, "disagree": 0}, "on_each_pair's_order": {"agree": 3, "disagree": 0}, "mean_difference": 1.26, "mean_absolute_difference_as_percent_of_the_mean_size": 47.6, "mean_absolute_difference_in_changes_between_members_as_percent_of_their_mean_size": 35.8}}}]}